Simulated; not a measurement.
{"formula": "Rb2InNp3O12", "space_group": "C2/m", "property": "magnetic ground state among collinear orders", "method": {"name": "r²SCAN", "program": "dft", "known_error": "On compounds of Ce, Yb and the actinides in our tests, it told rightly whether a magnet has a net moment or is an antiferromagnet in 29 of 41, and gave moments to 30 of 43 that have no magnetic order."}, "notes": ["The moments are spins alone, and a site's is that within a sphere whose radius is about 0.4 of its atom's shortest bond.", "A label such as Np2 counts that element's sites, in the structure's order.", "The values with spin–orbit coupling rest on a further run, with no atom moved and the spins started along c. All the others leave it out. A small change in an actinide's spin doesn't show that the coupling matters little.", "The polarisation is averaged over about 0.1 eV.", "A partly filled 5f shell has several states in r²SCAN, and a calculation can end in one that is up to 0.1 eV per atom above the lowest, with another gap and another ranking of the magnetic orders. An order of the 5f electrons can distort a crystal far more here than it really does: in our tests it strained a cubic one by 3.5%.", "The moments on neptunium are the spins alone, without the orbital moment, which opposes the spin and is usually as large or larger. The real moments on neptunium, and their order, may be quite different, or they may vanish.", "r²SCAN can give a metal moments that are too large, or that the real one lacks, and can choose the wrong order."], "caution": "Some of these results are doubtful; see the notes after them.", "structure": {"cell": {"a": 12.942, "b": 7.905, "c": 7.541, "beta": 122.35}, "sites": [["Rb", "4i", 0.3626, 0, 0.5925], ["In", "2a", 0, 0, 0], ["Np", "2c", 0, 0, 0.5], ["Np", "4e", 0.25, 0.25, 0], ["O", "4i", 0.0687, 0, 0.328], ["O", "4i", 0.314, 0, 0.0684], ["O", "8j", 0.1247, 0.1943, 0.6869], ["O", "8j", 0.1313, 0.1966, 0.0694]], "relaxed_in": "r²SCAN", "starting_structure": "a calculated one from the Alexandria database"}, "values": {"magnetic_order": "ferrimagnetic", "kind_of_order_is_decided_in_this_method": false, "net_moment_μB_per_formula_unit": 0.0, "site_moments_μB": {"Np2": 0.49, "Np1": -0.95, "O1": 0.04}, "spin_polarisation_at_fermi_level_percent": 100, "whole_band_gap_of_the_insulating_spin_eV": 1.36, "with_spin_orbit": {"sizes_of_spin_moments_μB": {"Np": {"from": 0.43, "to": 0.88}}, "net_spin_moment_μB_per_formula_unit": 0.05}, "without_it_on_the_same_k_points": {"sizes_of_spin_moments_μB": {"Np": {"from": 0.49, "to": 0.95}}, "net_spin_moment_μB_per_formula_unit": 0.0}, "list_of_orders": [{"order": "spins opposed in none of the Np–Np pairs at 3.94 Å, all at 6.45 Å and none at 6.83 Å", "energy_meV_per_magnetic_atom": -0.4}, {"order": "parallel spins", "energy_meV_per_magnetic_atom": 0}, {"order": "spins opposed in 2/3 of the Np–Np pairs at 3.94 Å, 2/3 at 6.45 Å and 1/3 at 6.83 Å", "energy_meV_per_magnetic_atom": 0.1}, {"order": "the ground state's order (spins opposed in 2/3 of the Np–Np pairs at 3.94 Å, 2/3 at 6.45 Å and 2/3 at 6.83 Å)", "energy_meV_per_magnetic_atom": 0.1}]}, "ground_state": {"method": "r²SCAN", "program": "dft", "energy_above_hull_meV_per_atom": 48}, "notes_on_the_results": {"notes": ["By their coarse meshes of k-points, the list's energies can be several meV off.", "The crystal's relaxation began in space group R-3m with 18 atoms in the primitive cell, and didn't keep that symmetry.", "The magnetic order is undecided, since the lowest states are too close to rank with confidence. One of them has a net moment of 2.0 μB per formula unit, and the values are for another. Spins are opposed in all of the Np1–Np2 pairs at 3.94 Å and in none of the Np2–Np2 pairs at 3.95 Å. The pairs that O bridges at over 140° are Np–O–Np at 3.95 Å (141°), all parallel.", "This is the lowest state found from seven collinear starts. The list's distances and energies, per Np, are from rougher runs with fewer k-points, on the structure to which parallel spins first relaxed. With the two compared states relaxed and with the full k-points, this state lies 3.9 meV per Np below parallel spins. The order that is lowest in the list has no final run to set against this one, so the pattern of the opposed spins is in doubt. The list leaves out further states, from +0.3 up.", "Parallel spins gain 8.9 meV per Np by a distortion that changes the crystal's symmetry, to which an opposed order led, and the comparison allows for that. Much of that gain may come from another filling of the f orbitals, and not from the atoms' moves.", "The ground state's Fermi level lies about 0.2 eV above a gap of about 0.5 eV, with 2 electrons between them for every 18 atoms, and less than 0.1 eV below a gap of about 1.1 eV, with 1 hole between them for every 18 atoms. It is a half-metal, with its gap in the spin of the negative moments. r²SCAN puts the filled 5f levels of neptunium too high and the empty ones too low, which can close a gap, and then makes its magnetic order and spin polarisation unreliable. Such salts are usually insulators, so the real crystal may well have a gap."]}}